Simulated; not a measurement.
{"formula": "LaCuOSe", "space_group": "P4/nmm", "property": "the gap in a hybrid whose share of exact exchange follows the crystal's screening", "method": {"name": "a dielectric-dependent hybrid, starting from the crystal as relaxed in r²SCAN", "program": "dft", "run_in": "DD-r²SCANH with spin–orbit coupling", "in_general": "DD-r²SCANH is r²SCAN with a share 1/ε∞ of exact exchange at every range. Elements beyond Ni bring spin–orbit coupling, except beside some lanthanides. Zero-point motion, narrowing wide gaps by up to 1 eV, is omitted. Allowing for both, over 39 solids (Riemelmoser et al., 2026, Nat. Commun. 17, 8323) its mean error was 0.1 eV for gaps under 4.5 eV and 0.4 above. HSE06 rivals it only below 2 eV. The DFT code gives the permittivity and the levels, and our own scripts find the band edges among them.", "caveats": ["This hybrid has no fitted number, but its authors chose r²SCAN as its base by agreement with measured band gaps, and this crystal may have been among those compared."]}, "notes": ["The DFT code calculated the crystal as relaxed in r²SCAN, with no atom moved, in the dielectric-dependent hybrid DD-r²SCANH, which here is r²SCAN with 14.0% exact exchange at every range."], "values": {"band_gap_by_DD-r²SCANH_in_eV": 2.8, "excess_of_the_least_direct_gap_over_the_band_gap_by_DD-r²SCANH_in_eV": 0, "electronic_permittivity_by_r²SCAN": 7.14}, "structure": {"origin_choice": 2, "cell": {"a": 4.057, "c": 8.815}, "sites": [["La", "2c", 0.25, 0.25, 0.3596], ["Cu", "2a", 0.75, 0.25, 0], ["O", "2b", 0.75, 0.25, 0.5], ["Se", "2c", 0.25, 0.25, 0.8331]], "relaxed_in": "r²SCAN", "starting_structure": "a measured one from the Crystallography Open Database"}, "notes_on_the_results": {"notes": ["That share is the inverse of the electronic permittivity, which by perturbation theory in r²SCAN is 7.14, the mean of the principal values 6.42, 7.50 and 7.50.", "Band gap in DD-r²SCANH, with spin–orbit coupling: 2.80 eV, direct, at Γ. Without the coupling the band gap is 2.88 eV."]}, "run_times": {"this_calculation": ["r²SCAN DFPT permittivity and Born charges with their ground state (8 atoms, 100 k-points, further k-points of its own for the field's response): 57 s on 4 vCPUs (AMD EPYC).", "r²SCAN-based global hybrid single point with band energies (8 atoms, 64 k-points, bands at 2 k-points): 26 s on 16 vCPUs (AMD EPYC).", "r²SCAN+SOC single point with band energies (8 atoms, 75 k-points, with a search for the band edges over many further k-points): 7 s on 16 vCPUs (AMD EPYC).", "r²SCAN-based global hybrid+SOC single point (8 atoms, 64 k-points): 98 s on 16 vCPUs (AMD EPYC).", "Together these used 39 vCPU-minutes."]}}